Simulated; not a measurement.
{"formula": "S", "space_group": "Cc", "property": "Bader charges", "method": {"name": "r²SCAN+rVV10, with Bader's analysis of the density", "program": "our DFT code", "known_error": "In our tests on over 100 crystals, our DFT code's and VASP's mean charges of an element differed by 0.01 e in the median, and by about 0.3 e at most, in perchlorates, where our DFT code's match a calculation with all the electrons."}, "notes": ["A Bader charge is not an oxidation state: in a salt it's usually smaller, and in an alloy it also counts how the atoms share the space.", "Our own script averages the atoms' charges, and gives any maximum of the density on a bond between two like atoms of a non-metal or metalloid to those atoms.", "The remaining notes are on the crystal's structure and ground state.", "Another structure of this formula, a measured one (COD 9011362) in space group Fddd, made of separate S₈ molecules, lies 84 meV per atom below the crystal.", "The gap in r²SCAN+rVV10 is typically 20 to 30% too narrow, by our tests."], "values": {"mean_charges_e": {"S": 0.0}, "mean_basin_volumes_Å3": {"S": 26.9}}, "structure": {"cell": {"a": 7.655, "b": 14.708, "c": 5.772, "beta": 113.18}, "sites": [["S", "4a", 0, 0.0422, 0], ["S", "4a", 0.1168, 0.3323, 0.4725], ["S", "4a", 0.2106, 0.2004, 0.5088], ["S", "4a", 0.3294, 0.1707, 0.8895], ["S", "4a", 0.3532, 0.4411, 0.1334]], "relaxed_in": "r²SCAN+rVV10", "starting_structure": "a calculated one from the Open Quantum Materials Database"}, "ground_state": {"method": "r²SCAN+rVV10", "program": "our DFT code", "energy_above_hull_meV_per_atom": 84, "magnetic_order": "none"}, "notes_on_the_results": {"notes": ["The basins leave out 10% of the cell, where the density is under 0.001 electrons per bohr³."]}, "run_times": {"this_property": ["Our DFT code, r²SCAN+rVV10 single point with Bader charges (10 atoms, 144 k-points): 12 s on 16 vCPUs (Intel Xeon)."]}}